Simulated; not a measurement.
{"formula": "Ca2NiPd3As4", "space_group": "P-4m2", "property": "plasma frequency and Fermi velocity", "method": {"name": "r²SCAN", "program": "The DFT code and BoltzTraP2 26.3.1", "known_error": "In our tests on 28 metals, its plasma frequencies missed the measured ones by 13% in the median and were mostly too high, most of all in the magnets Fe and FeSn, at 1.7 and 2.6 times the measured."}, "notes": ["BoltzTraP2 interpolated the bands from 720 irreducible k-points. The sums over the Fermi surface are at 300 K, without spin–orbit coupling. The plasma frequency is Drude's, unscreened. All electrons are taken to have one mean free path λ, which isn't calculated. Correlations that make electrons heavier are left out."], "values": {"plasma_frequency_eV": 4.07, "rms_fermi_velocity_1e5_m_per_s": 5.17, "resistivity_times_mean_free_path_1e-16_ohm_m2": 16.7, "lowest_plasma_frequency_eV": 3.33, "highest_plasma_frequency_eV": 4.39, "resistivity_times_mean_free_path_along_best_axis_1e-16_ohm_m2": 14.0, "resistivity_times_mean_free_path_along_worst_axis_1e-16_ohm_m2": 27.2}, "structure": {"cell": {"a": 4.263, "c": 10.185}, "sites": [["Ca", "2g", 0, 0.5, 0.2431], ["Ni", "1a", 0, 0, 0], ["Pd", "1b", 0.5, 0.5, 0], ["Pd", "2g", 0, 0.5, 0.6342], ["As", "1c", 0.5, 0.5, 0.5], ["As", "1d", 0, 0, 0.5], ["As", "2g", 0, 0.5, 0.8745]], "relaxed_in": "r²SCAN", "starting_structure": "a calculated one from the Alexandria database"}, "ground_state": {"method": "r²SCAN", "program": "dft", "energy_above_hull_meV_per_atom": 66, "magnetic_order": "none"}, "notes_on_the_results": {"notes": ["The plasma frequency is 4.39 eV in the ab plane and 3.33 along c, with a root mean square of 4.07. On their own k-mesh, these sums have 0.44 states per eV and atom at the Fermi level.", "The resistivity times λ is 14.0 × 10⁻¹⁶ Ω m² in the ab plane and 27.2 along c, with a harmonic mean of 16.7."]}, "run_times": {"this_property": ["r²SCAN single point with band energies (10 atoms, 256 k-points, bands at 50 k-points): 30 s on 4 vCPUs (AMD EPYC).", "r²SCAN single point with band energies, 6 runs (10 atoms, 256 k-points): from 26 s (bands at 126 k-points) to 37 s (bands at 320 k-points) on 16 vCPUs (AMD EPYC), summing to 3.1 min.", "BoltzTraP2, band interpolation and Boltzmann transport, 4 runs (10 atoms, 5 bands): from 6 s (126 irreducible k-points) to 8 s (720 irreducible k-points) on 4 vCPUs (AMD EPYC), summing to 27 s.", "Together these used 53 vCPU-minutes."]}}